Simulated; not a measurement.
{"material": "amorphous As₃₃Sb₃₂Te₃₅", "nominal_atomic_percent": {"As": 33.0, "Sb": 32.0, "Te": 35.0}, "how_its_cells_were_made": "A learned potential (a NEP) cooled 6 melts of about 100 atoms (starting temperature 1200 K) at 0.7 to 2.1 K/ps, under 0.3 GPa, and another, PET-MAD, annealed them. VASP, in r²SCAN+rVV10 without spin, then relaxed each glass's atoms and volume at 0 K. The melts were cooled under a load, which was chosen to bring six trial glasses near their measured densities. So fast a quench leaves more disorder than a real glass has, and the composition may really crystallise or unmix.", "cell": "Number 1 of 6. One cell's values scatter about the glass's.", "atoms_in_the_cell": {"As": 32, "Sb": 32, "Te": 35}, "structure": {"method": "A learned potential's quench, last relaxed in r²SCAN+rVV10 by our DFT code.", "cubic_cell_side_angstrom": 14.675, "positions_angstrom": {"As": [[3.7, 5.02, 2.41], [8.03, 6.42, 5.98], [10.19, 7.18, 3.5], [12.0, 6.55, 8.94], [13.43, 12.01, 2.82], [6.65, 1.8, 5.6], [12.26, 0.32, 4.26], [12.05, 8.3, 2.24], [2.43, 7.81, 6.26], [8.48, 0.45, 4.55], [5.15, 0.24, 4.46], [10.2, 7.67, 5.93], [5.93, 10.66, 10.26], [14.08, 13.42, 4.7], [1.35, 14.16, 3.42], [6.98, 7.56, 7.95], [3.3, 8.49, 3.37], [2.95, 3.2, 3.86], [9.04, 8.77, 8.58], [1.62, 6.86, 8.41], [9.39, 4.45, 12.98], [0.67, 1.35, 1.96], [0.66, 10.42, 2.57], [9.15, 4.5, 7.16], [11.1, 3.15, 14.27], [12.85, 6.08, 1.27], [9.87, 6.96, 10.1], [12.89, 1.25, 2.08], [5.42, 12.41, 11.95], [11.35, 5.6, 6.77], [8.46, 5.07, 9.42], [3.83, 10.83, 13.12]], "Sb": [[1.92, 10.32, 9.2], [0.61, 1.01, 12.22], [7.11, 0.47, 7.93], [11.25, 10.85, 4.06], [12.47, 13.62, 0.75], [0.09, 5.64, 12.15], [8.29, 2.32, 2.72], [1.63, 6.69, 2.2], [7.37, 2.87, 13.81], [4.37, 8.78, 11.44], [12.89, 2.23, 6.08], [2.97, 3.05, 6.57], [2.78, 11.98, 1.92], [0.05, 8.95, 10.9], [7.02, 13.06, 3.48], [8.3, 8.85, 2.62], [8.45, 9.88, 10.95], [3.74, 5.75, 9.59], [9.89, 3.17, 10.66], [9.8, 13.21, 12.57], [5.21, 6.67, 4.0], [10.39, 5.05, 1.41], [1.01, 11.23, 12.62], [1.13, 10.21, 6.38], [3.19, 3.89, 14.27], [12.35, 14.46, 9.22], [0.69, 4.59, 7.42], [12.08, 9.97, 10.17], [4.9, 11.5, 7.92], [2.84, 14.28, 5.68], [4.86, 2.03, 10.89], [13.06, 11.59, 7.91]], "Te": [[10.61, 1.46, 7.72], [4.52, 14.5, 8.91], [9.63, 1.12, 0.47], [10.89, 12.49, 6.33], [2.0, 3.53, 9.97], [11.98, 11.34, 12.64], [5.39, 4.66, 12.6], [4.38, 9.63, 1.31], [7.28, 12.53, 6.8], [14.67, 0.84, 7.84], [2.38, 6.66, 13.77], [9.86, 12.62, 2.31], [7.44, 11.64, 13.55], [6.74, 6.7, 1.67], [12.28, 0.97, 11.8], [5.16, 4.55, 7.46], [0.5, 6.52, 5.0], [3.81, 11.78, 4.58], [4.52, 1.3, 2.15], [5.87, 9.2, 6.23], [13.22, 9.1, 6.47], [0.61, 13.88, 14.45], [10.55, 3.56, 3.81], [12.53, 4.28, 10.13], [7.44, 1.02, 11.7], [0.07, 3.35, 13.89], [1.39, 12.97, 10.1], [3.58, 0.82, 13.07], [12.45, 6.72, 13.44], [9.23, 12.82, 9.89], [0.34, 3.39, 3.67], [6.89, 7.73, 12.21], [0.03, 9.47, 0.24], [6.21, 14.02, 0.88], [10.18, 8.94, 0.48]]}}, "density": {"method": "The volume that VASP's r²SCAN+rVV10 gave after the learned potential's quench.", "known_error": "It was about 4% under the measured density in 32 chalcogenide glasses and films.", "g_per_cm3": 5.65}, "thermal_conductivity": {"method": "Calculated by the harmonic theory of Allen and Feldman, in r²SCAN+rVV10 without spin, by our plane-wave PAW DFT code. That relaxed the cell's atoms again at its volume, to 0.003 eV/Å, and found its force constants by perturbation theory, at 300 eV and Γ. They were interpolated to 4×4×4 wavevectors, with the long-ranged forces of the Born charges. A mode's diffusivity sums its couplings to the others by the heat flux, and we gave that sum's delta function a Gaussian's standard deviation of 0.32 meV, which is four spacings of the lower half of the modes. The modes have Bose–Einstein statistics, and the structure is frozen at every temperature. Anharmonicity, the long free paths of sound waves, any electrons' heat and a film's interfaces are left out.", "known_error": "It usually reads low, and it failed its check on changes. For about 35 chalcogenide glasses and films at room temperature, it gave a median of about 0.75 of the measured value, and 0.6 to 1.15 for eight in ten. Most bulk selenides read about 0.7, as did Ge₂Sb₂Te₅, the best-measured film, while one laboratory's films and two Te-rich glasses mostly read high. It followed the changes among bulk Ge–Ga–Se glasses, but among like tellurides it did worse than assuming none. Other temperatures are unchecked, and many such glasses soften or crystallise below 600 K.", "cautions": ["Some of these results are doubtful; see the notes after them."], "at_300_k_w_per_m_k": 0.149, "along_x_y_and_z_at_300_k_w_per_m_k": [0.149, 0.135, 0.163], "by_temperature_w_per_m_k": {"100 K": 0.14, "150 K": 0.145, "200 K": 0.147, "250 K": 0.148, "300 K": 0.149, "400 K": 0.15, "500 K": 0.15, "600 K": 0.15}, "notes_on_the_results": {"cautions": ["In this cell, some interpolated modes away from Γ are imaginary, and are left out."]}}, "dielectric_response": {"method": "Perturbation theory in r²SCAN+rVV10 by our DFT code, on one shifted k-point, with the ions' part from the harmonic modes at Γ. One soft mode can dominate that part in a cell.", "known_error": "These weren't checked against measurements, and defect levels in a quenched cell's gap can inflate them. In 99 chalcogenide cells the electronic constant was a median 6% above that of a method in VASP, and the static one 9%. In this cell, the program warned that the k-points may be too few for this response.", "electronic_dielectric_constant": 20.8, "static_dielectric_constant": 39.5, "mean_born_charges_e": {"As": -0.23, "Sb": 2.52, "Te": -2.09}}, "notes_on_the_results": {"remarks": ["1 of the 6 melts showed Bragg peaks at first, and ended amorphous only when cooled again, faster."]}, "run_times": ["r²SCAN+rVV10 relaxation, perturbation theory with a field and Allen–Feldman sums in our DFT code (99 atoms): 1,146 s on 16 vCPUs (AMD EPYC)."]}